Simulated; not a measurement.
{"formula": "MnVS4", "space_group": "C2/m", "property": "magnetic ground state among collinear orders", "method": {"name": "r²SCAN+rVV10", "program": "dft", "known_error": "On metals of V to Ni other than oxides and halides in our tests, it told rightly whether a magnet has a net moment or is an antiferromagnet in 82 of 96, made strong magnets' net moments 14% too large on average, and gave moments to 13 of 22 that have no magnetic order. Its competing phases and elements may have used any of our builds. Put on one zero, their energies agreed within 0.13 meV per atom in nine of ten, but about one magnetic run in fifty ended in another state."}, "notes": ["The moments are spins alone, and a site's is that within a sphere whose radius is about 0.4 of its atom's shortest bond.", "A label such as S1 counts that element's sites, in the structure's order.", "The polarisation is averaged over about 0.1 eV.", "Moments that are too large can reverse the polarisation's sign, as they do in iron.", "In our tests, without rVV10, r²SCAN made most magnetic metals' net moments too large, a few by over half. A weak moment can be several times too large, and even a large one may not be real.", "Without a U, r²SCAN+rVV10 can turn an insulating sulfide or selenide with moments into a metal, as r²SCAN did GaV₄S₈ in our tests, though most such metals had no gap in HSE06 either."], "caution": "Some of these results are doubtful; see the notes after them.", "structure": {"cell": {"a": 12.577, "b": 3.299, "c": 5.85, "beta": 117.91}, "sites": [["Mn", "2a", 0, 0, 0], ["V", "2d", 0, 0.5, 0.5], ["S", "4i", 0.122, 0, 0.4517], ["S", "4i", 0.3788, 0, 0.0427]], "relaxed_in": "r²SCAN+rVV10", "starting_structure": "a calculated one from the Alexandria database"}, "values": {"magnetic_order": "ferromagnetic", "kind_of_order_is_decided_in_this_method": true, "net_moment_μB_per_formula_unit": 4.0, "magnetisation_T": 0.44, "site_moments_μB": {"Mn": 3.09, "V": 1.18, "S1": -0.15, "S2": -0.12}, "spin_polarisation_at_fermi_level_percent": 90, "list_of_orders": [{"order": "parallel spins", "energy_meV_per_magnetic_atom": 0}, {"order": "spins opposed in none of the Mn–Mn pairs at 3.30 Å, none of the Mn–V pairs at 3.36 Å and all at 5.56 Å", "energy_meV_per_magnetic_atom": 8.8}, {"order": "spins opposed in half of the Mn–Mn pairs at 3.30 Å, 1/4 of the Mn–V pairs at 3.36 Å and none at 5.56 Å", "energy_meV_per_magnetic_atom": 65}, {"order": "Mn opposed to V (spins opposed in none of the Mn–Mn pairs at 3.30 Å, all of the Mn–V pairs at 3.36 Å and all at 5.56 Å)", "energy_meV_per_magnetic_atom": 74}, {"order": "spins opposed in all of the Mn–Mn pairs at 3.30 Å, half of the Mn–V pairs at 3.36 Å and all at 5.56 Å", "energy_meV_per_magnetic_atom": 88}]}, "ground_state": {"method": "r²SCAN+rVV10", "program": "dft", "energy_above_hull_meV_per_atom": 29}, "notes_on_the_results": {"notes": ["By their coarse meshes of k-points, the list's energies can be several meV off.", "This is the lowest state found from 15 collinear starts. The list's distances and energies, per Mn or V atom, are from rougher runs with fewer k-points, on the structure relaxed from parallel spins. With the two compared states relaxed and with the full k-points, the best other state lies 8.7 meV per Mn or V atom higher. The list leaves out further states, from +73 up.", "The minority spin has a gap of 0.36 eV, with the Fermi level within 0.05 eV of its lower edge."]}}